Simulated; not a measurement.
{"formula": "Mn2TiO6", "space_group": "C2/m", "property": "altermagnetism and spin splitting", "method": {"name": "r²SCAN+U+rVV10 (U = 1.7 eV on Mn and 1.4 eV on Ti)", "program": "dft", "known_error": "Its classing of a given order agreed with a second analysis for all 137 antiferromagnets in our tests, so it is as sure as the calculated order and structure."}, "notes": ["The remaining notes are on the crystal's structure and ground state.", "In our tests on oxides, the gap in r²SCAN with a U missed measured ones by 0.5 eV on average, and was about as often too wide as too narrow.", "r²SCAN+U+rVV10 can choose the wrong magnetic order, or give one to a crystal that really has none."], "caution": "The crystal's structure or ground state is in some doubt; see the notes after the results.", "structure": {"cell": {"a": 12.146, "b": 2.91, "c": 5.54, "beta": 99.06}, "sites": [["Mn", "4i", 0.3321, 0, 0.6638], ["Ti", "2a", 0, 0, 0], ["O", "4i", 0.1629, 0, 0.1111], ["O", "4i", 0.1751, 0, 0.5639], ["O", "4i", 0.4897, 0, 0.7636]], "relaxed_in": "r²SCAN+U+rVV10 (U = 1.7 eV on Mn and 1.4 eV on Ti)", "starting_structure": "a calculated one from the Alexandria database"}, "values": {"is_altermagnet": false, "largest_spin_moment_within_a_sphere_μB": 2.69}, "ground_state": {"method": "r²SCAN+U+rVV10", "program": "dft", "energy_above_hull_meV_per_atom": 128, "magnetic_order": "antiferromagnetic"}, "notes_on_the_results": {"notes": ["In the calculated order, spins are parallel out to 2.91 Å, and opposed in 1/3 of the Mn–Mn pairs at 4.72 Å and in none at 5.02 Å. The real crystal's pattern can be another.", "It isn't an altermagnet, since a translation takes one spin's atoms to the other's, which makes the two spins' bands the same at every k-point. None of the orders that were searched is one.", "The remaining notes are on the crystal's structure and ground state.", "Another structure of this formula, one from OQMD in space group P-31m, lies 103 meV per atom below the crystal."]}}